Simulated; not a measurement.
{"formula": "CaS2O6", "space_group": "R3", "property": "spin–orbit splittings at the band edges", "method": {"name": "r²SCAN with spin–orbit coupling", "program": "dft", "known_error": "In our tests on 11 semiconductors with no atom heavier than tellurium, r²SCAN's split-off energies were typically 5% under the measured ones (in Carrier and Wei, arXiv:cond-mat/0403409), while its gaps are usually too narrow, and its spin splittings have had only one test against measurement (Sakano et al., arXiv:1205.3005)."}, "notes": ["The bands, and so the gap, were made self-consistent with spin–orbit coupling, with no atom moved.", "Coordinates of k are in the reciprocal axes of the conventional cell.", "The remaining notes are on the crystal's structure and ground state.", "The gap in r²SCAN+rVV10 is typically 20 to 30% too narrow, by our tests."], "values": {"r²SCAN_gap_without_the_coupling_eV": 6.23, "r²SCAN_gap_with_the_coupling_eV": 6.23, "valence_top_at": "zone-boundary point k = (0, 0, 1.5)", "conduction_bottom_at": "near k = (0, 0, 0.5)", "valence_spin_splitting_meV": 0, "valence_spin_splitting_coefficient_α_eV_Å": "under 0.05", "conduction_spin_splitting_meV": 0}, "structure": {"cell": {"a": 5.571, "c": 16.644}, "sites": [["Ca", "3a", 0, 0, 0], ["S", "3a", 0, 0, 0.2693], ["S", "3a", 0, 0, 0.398], ["O", "9b", 0.1252, 0.3829, 0.0853], ["O", "9b", 0.1269, 0.7446, 0.9153]], "relaxed_in": "r²SCAN+rVV10", "starting_structure": "a calculated one from the Alexandria database"}, "ground_state": {"method": "r²SCAN+rVV10", "program": "dft", "energy_above_hull_meV_per_atom": 121, "magnetic_order": "none"}, "notes_on_the_results": {"notes": ["Without the coupling, neither edge is a threefold level that lies clear of the other bands, so no split-off energy is given.", "Spins at the valence edge: the band's two branches lie within 1 meV of each other. Near the zone-boundary point k = (0, 0, 1.5) they have no splitting that is linear in k, or one with a coefficient under 0.05 eV Å.", "Spins at the conduction edge: the band's two branches lie within 1 meV of each other. The edge lies 0.189 Å⁻¹ from Γ, where time reversal makes them meet, and 6.0 meV lower than the band there. That is more than the splitting, so the edge has been moved by something else, and no linear coefficient describes it."]}, "run_times": {"this_property": ["r²SCAN single point, 2 runs (9 atoms): 7 s (4×4×4 k-mesh) and 12 s (320 k-points) on 4 vCPUs (AMD EPYC).", "r²SCAN single point with band energies, 3 runs (9 atoms, 4×4×4 k-mesh): from 9 s (bands at 52 k-points) to 15 s (bands at 90 k-points) on 4 vCPUs (AMD EPYC), summing to 36 s.", "r²SCAN+SOC single point with band energies (9 atoms, 4×4×4 k-mesh, with a search for the band edges over many further k-points): 14 s on 16 vCPUs (AMD EPYC).", "Together these used 7.4 vCPU-minutes."]}}